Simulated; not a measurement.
{"formula": "TaSeS", "space_group": "R3m", "property": "magnetic moments under pressure", "method": {"name": "r²SCAN+rVV10, from cells of slightly less and more volume with the shape and atoms relaxed, at 0 K", "program": "dft", "known_error": "In our tests of r²SCAN on three strongly magnetic metals, the net moment's fall with pressure was within 12% of the measured one in two of them, but three times too small in YFe₂, and in 29 crystals whose d ln m/d ln V was 1 or more, another meta-GGA found no magnetic order in half, and typically differed by a factor of two in the rest."}, "notes": ["Its molecules, chains or layers are only weakly bound to one another, so the modulus, and any slope per GPa, is rough.", "The values leave out spin–orbit coupling.", "The remaining notes are on the crystal's structure and ground state.", "The magnetic orders were compared without spin–orbit coupling, which is strong on Ta, and can change which is lowest."], "caution": "Some of these results are doubtful; see the notes after them.", "values": {"log_moment_slope_with_log_volume": null, "hydrostatic_bulk_modulus_GPa": 36.6}, "structure": {"cell": {"a": 3.39, "c": 19.016}, "sites": [["Ta", "3a", 0, 0, 0], ["Se", "3a", 0, 0, 0.2435], ["S", "3a", 0, 0, 0.4126]], "relaxed_in": "r²SCAN+rVV10", "starting_structure": "a calculated one from the Open Quantum Materials Database"}, "ground_state": {"method": "r²SCAN+rVV10", "program": "dft", "energy_above_hull_meV_per_atom": 7, "magnetic_order": "ferromagnetic", "kind_of_order_is_decided_in_this_method": false}, "notes_on_the_results": {"notes": ["With 2% less and more volume (steps of 0.02 in ln V), and the shape and atoms relaxed, in the same magnetic order, the pressure changes by +0.82 and −0.65 GPa, which is a bulk modulus of 36.6 GPa. Each 1% of volume changes a by 0.12% and c by 0.75%.", "The integral of the spin density's size, which is 0.25 μB per atom, changes by −3.52% when squeezed and by +1.99% when stretched. Those make no single slope, as where the spin state changes. The squeezed side alone gives a d ln m/d ln V of 1.76 and the stretched side 1.00, and neither counts as a result.", "The remaining notes are on the crystal's structure and ground state.", "Another structure of this formula, one from our own calculations in space group Pmma, lies 5 meV per atom below the crystal.", "The magnetic order is undecided, since the lowest states are too close to rank with confidence. DFT often gives a metal weak moments that the real one lacks, so this one's may not be real."]}, "run_times": {"this_property": ["r²SCAN+rVV10 relaxation in a fixed cell, 5 runs (3 atoms, 4,000 k-points, spin-polarised): from 13 s (1 step) to 20 s (4 steps) on 16 vCPUs (AMD EPYC), summing to 84 s."]}}